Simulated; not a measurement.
{"material": "P6₃/mmc C(0001) on Fm-3m InTe(111)", "family": "joints between two conductors", "design": {"substrate": "InTe", "film": "C P6_3/mmc", "fit": 1}, "method": "One abrupt interface between two stoichiometric slabs in vacuum, at 0 K, with the film strained to the substrate. Indices are on the axes of each space group's standard setting. Each crystal was relaxed beforehand in r²SCAN+rVV10 in VASP. The learned potential PET-MAD ranked its faces and endings, and with D3 chose the arrangement, and but for magnetic metals and some other magnets set the film's thinning and inner displacements and each slab's far face, which DFT holds as they are. r²SCAN+rVV10 in our DFT code (PAW, 480 eV, dipole correction) relaxed up to 6 Å on each side of the interface, and the same atoms of each slab alone, for up to three pairs of endings. The values are those of the pair with the highest work of separation less the cost of its two cuts, which is the potential's less what the bare slabs gain in DFT.", "check_against_measurements": {"summary": "The works were compared with published values for 30 pairs. The 6 pairs of solid elements, whose values rest on estimated surface energies, were 0.27 J/m² off (root mean square), but the 24 of a metal on a carbide, nitride or boride, mostly measured as liquid drops and then raised by 28% (the median by which the solid metals' calculated surface energies exceed their liquids' measured surface tensions), were 1.3 J/m² too high on average, and their differences hardly beat predicting none (1.15 against 1.26 J/m²). The work functions of 41 faces, nearly all of elements, were 0.31 eV off, and 0.11 eV too low on average. Works between other compounds, and the distance, are unchecked. About a fifth of the library was added after this comparison: most of its magnets, ordered alloys and semimetals, every crystal of over 24 atoms, and those with Pr, Nd or a noble gas.", "properties": {"work of separation": {"bar": "missed, with an error in a change of 1.18 J/m², against a bar of 0.45 and 1.44 for predicting no change", "least_change_taken_as_resolved": "1.45 J/m²"}, "contact potential": {"bar": "missed, with an error in a change of 0.41 eV, against a bar of 0.30 and 0.82 for predicting no change", "least_change_taken_as_resolved": "0.45 eV"}}}, "warnings": ["Nothing tests how far the two crystals would react in time, or whether this interface could be grown. Other faces, endings or oxygen contents can give very different values."], "caution": "Some of these results are doubtful; see the notes after them.", "substrate": {"formula": "InTe", "space_group": "Fm-3m", "lattice_lengths_A": [6.197, 6.197, 6.197], "face": "(111)", "cells_in_the_ending": 1, "outer_planes_before_relaxing": "Te, In at 1.8 Å", "on_the_relaxed_bare_face": "each element's outermost atom lies at a depth of 0.0 Å for Te and 1.4 Å for In", "bare_work_function_eV": 5.01}, "film": {"formula": "C", "space_group": "P6_3/mmc", "lattice_lengths_A": [2.456, 2.456, 6.64], "face": "(0001)", "cells_in_the_ending": 1, "outer_planes_before_relaxing": "C₂, C₂ at 3.3 Å", "note": "The lattice lengths are the unstrained crystal's, and the bare levels the strained film's.", "bare_work_function_eV": 4.23}, "fit": "13 cells of C(0001) on 4 of InTe(111), with [2-750] along [10-1], in 66.5 Å² and 136 atoms; the film is strained by −1.0% and −1.0% in the plane and +0.2% along its normal", "values": {"work_of_separation_J_per_m2": 0.28, "shortest_distance_across_A": 3.63, "contact_potential_eV": -0.78}, "standard_errors": {"contact_potential_eV": 0.1}, "definitions": {"work_of_separation_J_per_m2": "The energy to part the interface into two relaxed slabs, with the film still strained.", "shortest_distance_across_A": "The shortest distance between an atom of the substrate and one of the film.", "contact_potential_eV": "The film's work function less the substrate's, on the bare faces that join.", "standard_errors": "Rough allowances for tied endings, a field in a slab, charge in r²SCAN's bands or a semimetal's gap on the k-mesh. They aren't statistical, and leave out the method's own error."}, "search": ["the learned potential PET-MAD, with D3's dispersion, relaxed 32 placings of 2 pairs of endings, and has a work of separation of 0.23 J/m² for this one", "InTe ends, before relaxing and in one cell of its face, in Te, In at 1.8 Å", "C ends, before relaxing and in one cell of its face, in C₂, C₂ at 3.3 Å"], "other_endings": ["in the same DFT with InTe ending in In, Te at 1.8 Å, which ranks 0.03 J/m² behind: contact potential +0.16 eV and work of separation 0.26 J/m², with a bare work function of 4.07 eV for InTe and C–In nearest across (its joined cell's furthest atom, of C, moved 0.20 Å)"], "bonding": "shortest distance across 3.63 Å (C–Te, the film's atom first); contacts within 1.17 times their covalent radii and 0.7 Å of both atoms' shortest: none", "structure": {"cell_A": [[8.765, 0.0, 0.0], [-4.382, 7.59, 0.0], [0.0, 0.0, 40.32]], "symbols": "In Te In Te In Te In Te In Te In Te In Te In Te In Te In Te In Te In Te In Te In Te In Te In Te C C C C C C C C C C C C C C C C C C C C C C C C C C C C C C C C C C C C C C C C C C C C C C C C C C C C C C C C C C C C C C C C C C C C C C C C C C C C C C C C C C C C C C C C C C C C C C C C C C C C C C C C", "substrate_atoms": 32, "positions_from_the_learned_potential_A": [[0.01, 2.53, 6.9], [2.19, 1.26, 8.84], [-4.38, 7.59, 10.65], [0.0, 2.53, 12.47], [2.19, 1.27, 14.26], [8.75, 0.0, 15.93], [0.01, 2.53, 18.0], [2.18, 1.24, 19.38], [-2.18, 6.33, 6.9], [0.0, 5.06, 8.84], [-2.19, 3.79, 10.65], [-2.19, 6.33, 12.47], [0.0, 5.06, 14.26], [-2.19, 3.81, 15.93], [-2.17, 6.3, 18.0], [0.04, 5.06, 19.38], [4.39, 2.53, 6.9], [6.57, 1.26, 8.84], [0.0, 7.59, 10.65], [4.38, 2.53, 12.47], [6.57, 1.27, 14.26], [4.38, 0.0, 15.93], [4.36, 2.52, 18.0], [6.57, 1.29, 19.38], [2.2, 6.33, 6.9], [4.38, 5.06, 8.84], [2.19, 3.79, 10.65], [2.19, 6.33, 12.47], [4.38, 5.06, 14.26], [2.19, 3.79, 15.93], [2.21, 6.35, 18.0], [4.39, 5.06, 19.37], [5.13, 2.46, 33.42], [4.12, 1.48, 33.42], [5.16, 2.46, 29.9], [3.81, 2.85, 29.9], [5.12, 2.45, 26.45], [4.11, 1.48, 26.46], [5.11, 2.41, 22.98], [3.76, 2.8, 22.99], [3.45, 4.21, 33.42], [2.44, 3.24, 33.42], [3.47, 4.21, 29.9], [2.12, 4.6, 29.9], [3.44, 4.21, 26.45], [2.43, 3.23, 26.45], [3.42, 4.16, 22.99], [2.07, 4.55, 22.98], [2.77, 1.87, 33.42], [1.76, 0.9, 33.42], [2.8, 1.87, 29.9], [1.45, 2.26, 29.9], [2.77, 1.87, 26.46], [1.75, 0.89, 26.45], [2.75, 1.83, 22.99], [1.4, 2.22, 22.99], [1.76, 5.96, 33.42], [0.75, 4.99, 33.42], [1.78, 5.96, 29.9], [0.44, 6.35, 29.9], [1.75, 5.96, 26.45], [0.74, 4.98, 26.45], [1.74, 5.92, 22.98], [0.39, 6.31, 22.99], [1.09, 3.63, 33.42], [0.08, 2.65, 33.42], [1.11, 3.63, 29.9], [-0.24, 4.02, 29.9], [1.08, 3.62, 26.45], [0.07, 2.64, 26.45], [1.06, 3.58, 22.98], [-0.29, 3.97, 22.99], [0.41, 1.29, 33.42], [8.17, 0.32, 33.42], [0.44, 1.29, 29.9], [-0.91, 1.68, 29.9], [0.4, 1.28, 26.45], [8.15, 0.31, 26.45], [0.39, 1.24, 22.98], [7.8, 1.63, 22.99], [4.46, 0.12, 33.42], [-0.93, 6.74, 33.42], [4.48, 0.12, 29.9], [3.13, 0.51, 29.9], [4.45, 0.11, 26.45], [-0.94, 6.73, 26.45], [4.44, 0.08, 22.99], [3.09, 0.47, 22.99], [-0.6, 5.38, 33.42], [-1.61, 4.4, 33.42], [-0.58, 5.38, 29.9], [-1.92, 5.77, 29.9], [-0.61, 5.37, 26.45], [-1.62, 4.4, 26.45], [-0.63, 5.33, 23.0], [-1.98, 5.72, 22.99], [-1.27, 3.04, 33.42], [6.48, 2.07, 33.42], [-1.25, 3.04, 29.9], [6.17, 3.43, 29.9], [-1.28, 3.04, 26.46], [6.47, 2.06, 26.46], [-1.3, 2.99, 22.98], [6.12, 3.38, 22.99], [6.82, 0.71, 33.42], [1.42, 7.32, 33.42], [6.84, 0.71, 29.9], [5.49, 1.1, 29.9], [6.81, 0.7, 26.45], [1.42, 7.32, 26.45], [6.79, 0.66, 23.0], [5.44, 1.05, 23.0], [-2.28, 7.13, 33.42], [-3.29, 6.16, 33.42], [-2.26, 7.13, 29.9], [-3.61, 7.52, 29.9], [-2.29, 7.12, 26.45], [-3.31, 6.15, 26.45], [-2.31, 7.08, 22.99], [-3.66, 7.47, 22.98], [5.81, 4.79, 33.42], [4.8, 3.82, 33.42], [5.83, 4.79, 29.9], [4.48, 5.18, 29.9], [5.8, 4.79, 26.45], [4.78, 3.81, 26.45], [5.78, 4.74, 22.99], [4.43, 5.13, 23.0], [4.12, 6.55, 33.42], [3.11, 5.57, 33.42], [4.14, 6.55, 29.9], [2.8, 6.94, 29.9], [4.11, 6.54, 26.45], [3.1, 5.57, 26.46], [4.1, 6.5, 22.99], [2.75, 6.88, 22.99]], "relaxed_positions_A": [[0.01, 2.53, 6.9], [2.19, 1.26, 8.84], [-4.38, 7.59, 10.65], [0.0, 2.53, 12.47], [2.19, 1.27, 14.26], [8.74, 0.01, 15.93], [0.08, 2.48, 18.0], [2.26, 1.22, 19.41], [-2.18, 6.33, 6.9], [0.0, 5.06, 8.84], [-2.19, 3.79, 10.65], [-2.19, 6.33, 12.47], [0.0, 5.06, 14.26], [-2.21, 3.81, 15.93], [-2.11, 6.28, 18.01], [0.07, 5.02, 19.4], [4.39, 2.53, 6.9], [6.57, 1.26, 8.84], [0.0, 7.59, 10.65], [4.38, 2.53, 12.47], [6.57, 1.27, 14.26], [4.36, 0.01, 15.93], [4.46, 2.48, 18.0], [6.64, 1.23, 19.4], [2.2, 6.33, 6.9], [4.38, 5.06, 8.84], [2.19, 3.79, 10.65], [2.19, 6.33, 12.47], [4.38, 5.06, 14.26], [2.17, 3.81, 15.93], [2.27, 6.28, 18.0], [4.45, 5.02, 19.41], [5.19, 2.49, 33.24], [4.18, 1.52, 33.24], [5.22, 2.49, 29.72], [3.87, 2.88, 29.72], [5.09, 2.43, 26.39], [4.08, 1.45, 26.39], [5.13, 2.41, 23.03], [3.78, 2.8, 23.03], [3.51, 4.25, 33.24], [2.5, 3.27, 33.24], [3.53, 4.25, 29.72], [2.18, 4.63, 29.72], [3.41, 4.18, 26.39], [2.4, 3.21, 26.39], [3.44, 4.16, 23.03], [2.09, 4.55, 23.03], [2.84, 1.91, 33.24], [1.82, 0.94, 33.24], [2.86, 1.91, 29.72], [1.51, 2.3, 29.72], [2.73, 1.84, 26.39], [1.72, 0.87, 26.39], [2.77, 1.83, 23.03], [1.42, 2.22, 23.03], [1.82, 6.0, 33.24], [0.81, 5.02, 33.24], [1.85, 6.0, 29.72], [0.5, 6.39, 29.72], [1.72, 5.93, 26.39], [0.71, 4.96, 26.39], [1.76, 5.91, 23.03], [0.4, 6.3, 23.03], [1.15, 3.66, 33.24], [0.14, 2.69, 33.24], [1.17, 3.66, 29.72], [-0.18, 4.05, 29.72], [1.05, 3.59, 26.39], [0.04, 2.62, 26.39], [1.08, 3.58, 23.03], [-0.27, 3.97, 23.03], [0.48, 1.33, 33.24], [8.23, 0.35, 33.24], [0.5, 1.33, 29.72], [-0.85, 1.72, 29.72], [0.37, 1.26, 26.39], [8.13, 0.29, 26.39], [0.41, 1.24, 23.03], [7.82, 1.63, 23.03], [4.52, 0.16, 33.24], [-0.87, 6.78, 33.24], [4.54, 0.16, 29.72], [3.19, 0.55, 29.72], [4.42, 0.09, 26.39], [-0.97, 6.71, 26.39], [4.45, 0.07, 23.03], [3.1, 0.46, 23.03], [-0.54, 5.41, 33.24], [-1.55, 4.44, 33.24], [-0.51, 5.41, 29.72], [-1.86, 5.8, 29.72], [-0.64, 5.35, 26.39], [-1.64, 4.37, 26.39], [-0.61, 5.33, 23.04], [-1.96, 5.72, 23.03], [-1.21, 3.08, 33.24], [6.54, 2.1, 33.24], [-1.19, 3.08, 29.72], [6.23, 3.47, 29.72], [-1.31, 3.01, 26.39], [6.44, 2.04, 26.39], [-1.28, 2.99, 23.03], [6.14, 3.38, 23.03], [6.88, 0.74, 33.24], [1.49, 7.36, 33.24], [6.9, 0.74, 29.72], [5.55, 1.13, 29.72], [6.78, 0.68, 26.39], [1.39, 7.29, 26.39], [6.81, 0.66, 23.04], [5.46, 1.04, 23.03], [-2.22, 7.16, 33.24], [-3.23, 6.19, 33.24], [-2.2, 7.16, 29.72], [-3.55, 7.55, 29.72], [-2.32, 7.1, 26.39], [-3.33, 6.13, 26.39], [-2.29, 7.08, 23.03], [-3.64, 7.47, 23.03], [5.87, 4.83, 33.24], [4.86, 3.86, 33.24], [5.89, 4.83, 29.72], [4.54, 5.22, 29.72], [5.77, 4.76, 26.39], [4.76, 3.79, 26.39], [5.8, 4.74, 23.03], [4.45, 5.13, 23.04], [4.18, 6.58, 33.24], [3.17, 5.61, 33.24], [4.21, 6.58, 29.72], [2.86, 6.97, 29.72], [4.08, 6.52, 26.39], [3.07, 5.54, 26.39], [4.12, 6.5, 23.03], [2.76, 6.89, 23.03]], "largest_force_eV_per_A": 0.079}, "notes_on_the_results": {"warnings": ["C has few states at its Fermi level, which its faces, strain or doping can therefore move, and it's calculated without spin–orbit coupling. On this k-mesh its slab shows a gap of 0.20 eV, within which that level is unsure, and the standard errors allow half of it."]}, "run_times": ["structure search with the learned potential PET-MAD and D3 (136 atoms): 784 s on 16 vCPUs (AMD EPYC).", "r²SCAN+rVV10 relaxation of a slab in our DFT code, 5 runs (32 to 136 atoms): 28 to 346 s each on 16 vCPUs (AMD EPYC).", "r²SCAN+rVV10 single point of a slab in our DFT code, 2 runs (136 atoms): 186 to 195 s each on 60 vCPUs (AMD EPYC).", "r²SCAN+rVV10 single point of a slab in our DFT code, 3 runs (32 to 104 atoms): 86 to 112 s each on 16 vCPUs (AMD EPYC)."]}